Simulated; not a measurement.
{"formula": "Ag2ZnGeS4", "space_group": "I-4", "property": "band gap under pressure", "method": {"name": "r²SCAN, from cells of slightly less and more volume with the shape and atoms relaxed, at 0 K", "program": "dft", "known_error": "In our tests of r²SCAN on nine mostly stiff crystals without moments, the gap's dE/d ln V was on average 1.0 eV from the measured one and its dE/dP 7 meV per GPa, though a soft crystal's error per GPa can be many times that."}, "notes": ["The remaining notes are on the crystal's structure and ground state.", "r²SCAN puts Cu's and Ag's filled d levels too high, so such a compound's gap is typically 0.6 to 1.1 eV too narrow, and can close."], "structure": {"cell": {"a": 5.744, "c": 10.411}, "sites": [["Ag", "2a", 0, 0, 0], ["Ag", "2c", 0, 0.5, 0.25], ["Zn", "2b", 0, 0, 0.5], ["Ge", "2d", 0, 0.5, 0.75], ["S", "8g", 0.2101, 0.2598, 0.6275]], "relaxed_in": "r²SCAN", "starting_structure": "a calculated one from the Materials Project"}, "values": {"gap_slope_with_pressure_meV_per_GPa": 40.9, "gap_slope_with_log_volume_eV": -2.69, "least_direct_gap_slope_with_log_volume_eV": -2.69, "hydrostatic_bulk_modulus_GPa": 65.9}, "ground_state": {"method": "r²SCAN", "program": "dft", "energy_above_hull_meV_per_atom": 0, "band_gap_eV": 1.46, "magnetic_order": "none"}, "notes_on_the_results": {"notes": ["With 2% less and more volume (steps of 0.02 in ln V), and the shape and atoms relaxed, the pressure changes by +1.38 and −1.26 GPa, which is a bulk modulus of 65.9 GPa. Each 1% of volume changes a by 0.28% and c by 0.45%.", "The r²SCAN gap changes by +54 meV when squeezed and by −54 meV when stretched, so dE/d ln V is −2.69 eV and dE/dP is 40.9 meV per GPa.", "The gap stays direct, so the least direct gap has nearly the same slope."]}, "run_times": {"this_property": ["r²SCAN relaxation in a fixed cell, 7 runs (8 atoms, 245 k-points): from 7 s (1 step) to 19 s (2 steps) on 16 vCPUs (AMD EPYC), summing to 76 s.", "r²SCAN single point with band energies, 3 runs (8 atoms, 4×4×4 k-mesh, bands at 44 k-points): 8 to 11 s each on 4 vCPUs (AMD EPYC), summing to 27 s.", "Together these used 22 vCPU-minutes."]}}